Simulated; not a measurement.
{"formula": "TiSnO3", "space_group": "P2_1/m", "property": "point defect", "of": {"defect": "Nd on Sn's site"}, "method": {"name": "r²SCAN+rVV10 supercell at one k-point, searched from several starting structures in PBEsol, relaxed in VASP, given its energies by single points in our DFT code, corrected for its size, and set against HSE06's band edges, with the 4f electrons of Nd held in the core, as many as Nd³⁺ has", "program": "VASP 6.6.1 for the supercells' structures, with our DFT code for their energies, our DFT code for the band edges and the permittivity, and pydefect 0.10.1 for the correction", "known_error": "This sort of defect wasn't checked systematically, but donors' levels deeper than 0.1 eV were 0.4 eV from measured ones on average, and anion vacancies' 0.6 eV; any level at which the 4f shell of Nd gains or loses an electron is missing, and so is any charge that needs one; formation energies were 0.5 eV off for Schottky and Frenkel pairs, nearly all in halides, and a like calculation of neutral oxygen vacancies was 0.8 eV off. All those tests but the oxygen vacancies' had VASP's energies for the supercells, and not our DFT code's. The cells weren't relaxed again in our DFT code, which would usually change the energies only slightly. A capture's relaxation and emission peak are more sensitive to that."}, "notes": ["Charges from +1 to −1 were calculated, in a supercell of 60 atoms whose images lie 9.6 Å apart. There, at one mean-value k-point, away from Γ, VASP relaxed eight defect structures with PBEsol, and then, with r²SCAN+rVV10, the best at each charge that the defect held. A relaxation stops, often at its first step in the second functional, once it is predicted to gain under 4 meV more in the first or 8 meV in the second, and that gain is counted. One that runs out of steps may have up to 50 meV left. The size correction (after Kumagai and Oba) uses a static permittivity of 11 to 38 by axis.", "Only the nearest neighbours are listed, so longer bonds may be left out. In such a compound of Ti, HSE06's gap may be too wide as well as too narrow, and the levels' depths err with it. The edges' error also passes into the formation energies of charged states, and of those with a shallow or localised carrier.", "The remaining notes are on the crystal's structure and ground state.", "The gap in r²SCAN+rVV10 is typically 20 to 30% too narrow, by our tests."], "caution": "Some of these results are doubtful; see the notes after them.", "values": {"host_band_gap_eV": 3.09, "stable_charges": [1, 0], "further_charges_may_be_stable": true, "transition_levels": [{"charges": "+1/0", "above_valence_band_eV": 2.49, "below_conduction_band_eV": 0.59, "kind": "electron localised at the defect"}], "formation_energy_with_fermi_level_at_valence_band_top_eV": {"+1": -0.5, "0": 1.99}, "formation_energy_with_fermi_level_in_mid_gap_eV": 1.04, "growth_for_these_energies": {"favours_the_defect": "most", "chemical_potentials_from_elements_at_0_K_eV": {"Nd": -5.6, "Sn": 0.0}, "in_equilibrium_with": ["the phases into which the crystal would decompose, in its place", "elemental Sn", "solid SnO₂ from the Materials Project", "solid TiO₂ from the Materials Project", "solid Nd₂Ti₄O₁₁ from the Materials Project"]}, "unpaired_electrons_outside_4f_shells": {"+1": 0, "0": 1}, "capture_of_a_carrier": {"charge_before": 0, "captures": "hole", "zero_phonon_line_eV": 2.49, "relaxation_energy_eV": 0.75, "mean_phonon_energy_meV": 75, "huang_rhys_factor": 10.0, "classical_barrier_to_nonradiative_capture_eV": 1.02, "emission_peak_if_radiative_eV": 1.75, "emission_width_at_300_K_eV": 0.59}}, "structure": {"cell": {"a": 6.151, "b": 3.658, "c": 6.702, "beta": 111.4}, "sites": [["Ti", "2e", 0.0178, 0.25, 0.1936], ["Sn", "2e", 0.4196, 0.25, 0.7225], ["O", "2e", 0.0532, 0.25, 0.902], ["O", "2e", 0.3091, 0.25, 0.3865], ["O", "2e", 0.8059, 0.25, 0.3269]], "relaxed_in": "r²SCAN+rVV10", "starting_structure": "a calculated one from the Alexandria database"}, "ground_state": {"method": "r²SCAN+rVV10", "program": "our DFT code", "energy_above_hull_meV_per_atom": 68, "magnetic_order": "none"}, "notes_on_the_results": {"notes": ["Aligned by the mean electrostatic potential, HSE06's valence-band top lies 0.28 eV below r²SCAN+rVV10's, and its conduction-band bottom 0.60 eV above r²SCAN+rVV10's, whose gap is 2.20 eV with the supercell's settings. These values leave out spin–orbit coupling, which hardly changes the ground state's gap. Unless it is said below, a deep level stays put while those edges move, so its depth changes by that edge's shift.", "The formation energies and levels are from single points in our DFT code with r²SCAN+rVV10, at the same k-point, on the structures that VASP relaxed: the perfect cell's and the defect's at a charge of +1, and also as the trapped electron distorts it. The elements' energies are our DFT code's too, as the chemical potentials are. The structures, the spins, the orbitals that decide which states count and the relaxation that follows a capture are VASP's. So are r²SCAN's own gap and band edges above, and the energy by which the perfect crystal traps a carrier, which therefore compares only roughly with the energies here. Our DFT code holds the 4f electrons of Nd in the core too, with an f projector that was set by agreement with VASP.", "At the level (+1/0) the electron is localised on a single Ti (one with 5 O neighbours). Its energy is taken from the orbital that it fills, in the distorted cell with that orbital empty, since r²SCAN would spread it out, and moves with the conduction-band bottom from r²SCAN to HSE06. It isn't known whether the defect can turn negative, since no starting structure put a second electron into the first one's distortion.", "At a charge of +1, it has 6 O at 2.27 to 2.70 Å, where Sn had 5 O at 2.10 to 2.75 Å. At a charge of 0 the defect has the localised electron. 81% of its orbital is on one Ti. The Ti's 5 bonds to O, of 1.79 to 2.02 Å, lengthen by between 0.03 and 0.12 Å.", "These energies put the crystal 68 meV per atom above its competing phases of other formulas, so it is taken as level with them, which narrows the chemical potentials' range or fixes them.", "At a charge of 0 the defect can capture a hole from the valence-band top, which frees 2.49 eV. The atoms then move, by 2.0 amu^½ Å in mass-weighted distance, and give 0.75 eV to phonons, so the emission peaks at 1.75 eV. Of that relaxation, 0.24 eV is the correction for the cell's size, mostly for the ions' polarisation beyond it. The motion and its forces are only those within the cell. By the forces that set off that motion, the phonons' mean energy is 75 meV, and so the Huang–Rhys factor is 10.0. That makes the band 0.56 eV wide at half its height in the cold, and 0.59 eV at 300 K. The two states' parabolas cross 1.0 eV up, which is the classical barrier to capture without light. Any error in HSE06's gap passes into these energies. Stiff modes rule the phonons' mean energy, so the Huang–Rhys factor is a lower bound. This isn't the light of a transition within Nd's own d or f shells, which wasn't calculated. The hole is taken from its band's edge, though by this method it first traps itself in this crystal, by perhaps 0.30 eV, which would lower the zero-phonon line by as much. In our tests in GaN, this method's emission peaks were 0.15 to 0.9 eV too low.", "The 4f electrons of Nd are held in the core, so any band edge, level or trapping that they would bring is left out. At a charge of −1 the extra electrons spread widely from each of the search's usual starting structures that settled in PBEsol, whose conduction band lies too low. A DX centre isn't ruled out.", "By this method an electron also traps itself in the perfect crystal, by 0.47 eV, so no more than the rest of its depth binds it to the defect.", "O₂ is taken as no richer than at 1000 K and 1 bar, and all else is at 0 K. With the Fermi level less than 0.50 eV above the valence-band top its energy is below zero, so it would form until it had pushed the Fermi level back. No growth is in equilibrium with so unstable a crystal. Its own atoms' chemical potentials are on average 0.07 eV higher than those that are used, and one element's may be many times that, which would shift the formation energies, but not the levels.", "The remaining notes are on the crystal's structure and ground state.", "Another structure of this formula, one from the Materials Project in space group R-3, lies 41 meV per atom below the crystal."]}, "run_times": {"this_property": ["Our DFT code, r²SCAN single point, 2 runs (10 atoms): 5 s (80 k-points) and 7 s (270 k-points) on 4 vCPUs (AMD EPYC).", "Our DFT code, r²SCAN single point with band energies, 2 runs (10 atoms, 80 k-points): 5 s (bands at 19 k-points) and 9 s (bands at 138 k-points) on 4 vCPUs (AMD EPYC).", "Our DFT code, HSE06 single point with band energies (10 atoms, 80 k-points, bands at 5 k-points): 61 s on 16 vCPUs (AMD EPYC).", "Our DFT code, r²SCAN single point with band energies (10 atoms, 128 k-points, bands at 4 k-points): 8 s on 4 vCPUs (AMD EPYC).", "Our DFT code, r²SCAN DFPT Γ-point phonons, permittivity and Born charges with their ground state (10 atoms, 96 k-points, further k-points of its own for the field's response): 33 s on 16 vCPUs (Intel Xeon).", "pydefect, finite-size charge corrections, 16 runs: 2 to 3 s each on 4 vCPUs (AMD EPYC), summing to 39 s.", "Our DFT code, r²SCAN+rVV10 single point, 2 runs (60 atoms, 1 k-point, charged cell): 17 to 18 s each on 16 vCPUs (Intel Xeon).", "Our DFT code, r²SCAN+rVV10 single point (60 atoms, 1 k-point): 40 s on 4 vCPUs (Intel Xeon).", "Our DFT code, r²SCAN+rVV10 single point with band energies, 2 runs (10 atoms, 128 k-points): 17 s (bands at 4 k-points) and 18 s (bands at 16 k-points) on 4 vCPUs (Intel Xeon).", "Its runs, timed or not, include those on the perfect crystal, and any on an element, but not those behind its hull of competing phases."]}}